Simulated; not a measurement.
{"formula": "SrCr2O7", "space_group": "P4_2/nmc", "property": "refractive index and optical absorption", "method": {"name": "r²SCAN by independent particles, moved to HSE06's gap, without excitons, local fields, phonons or spin–orbit coupling", "program": "dft", "known_error": "In our tests on 54 crystals with direct gaps over 1.2 eV, it missed the refractive index measured below the gap by 3% on average, while Abbe numbers were about a quarter too high, and absorption near the edge was often only half the measured."}, "notes": ["The chromate ion also absorbs light below this gap, by an excitation within the ion, so the gap is no edge of absorption. The onsets and the Abbe number are then too high, and the index too low.", "The onsets share the error of HSE06's gap. We have no test on chromates, and in our tests on 35 oxides of other early transition metals with wide gaps, HSE06 lay 1.0 eV above the measured edge of absorption on average.", "The remaining notes are on the crystal's structure and ground state.", "In a chromate or an alkali metal's vanadate, the gap in r²SCAN can be too wide, as four were by 15 to 23% in our tests."], "values": {"refractive_index_at_long_wavelengths": 2.05, "electronic_permittivity": 4.21, "refractive_index_at_589_nm": 2.14, "refractive_index_at_589_nm_by_polarisation": {"across c": 2.15, "along c": 2.11}, "birefringence_at_long_wavelengths": 0.027, "birefringence_at_589_nm": 0.043, "abbe_number": 16, "onset_of_direct_absorption_at_1_per_μm_eV": 3.97, "onset_above_band_gap_eV": 0.05, "onset_of_direct_absorption_at_10_per_μm_eV": 4.11, "direct_absorption_at_589_nm_per_μm": 0, "efficiency_of_an_ideal_solar_cell_0.5_μm_thick_by_direct_absorption_percent": 0.0}, "structure": {"origin_choice": 2, "cell": {"a": 11.153, "c": 9.598}, "sites": [["Sr", "8f", 0.0509, 0.9491, 0.25], ["Cr", "8g", 0.25, 0.1115, 0.517], ["Cr", "8g", 0.25, 0.6005, 0.9471], ["O", "4c", 0.75, 0.25, 0.1064], ["O", "4d", 0.25, 0.25, 0.4302], ["O", "8g", 0.25, 0.0059, 0.3988], ["O", "8g", 0.25, 0.5983, 0.1172], ["O", "16h", 0.0356, 0.6319, 0.6101], ["O", "16h", 0.1053, 0.1336, 0.1134]], "relaxed_in": "r²SCAN", "starting_structure": "a measured one from the Crystallography Open Database"}, "ground_state": {"method": "r²SCAN", "program": "dft", "energy_above_hull_meV_per_atom": 0, "magnetic_order": "none"}, "notes_on_the_results": {"notes": ["Every transition is moved up by 1.13 eV, which makes the least direct gap 3.95 eV, as in HSE06. The band gap in HSE06 is 3.92 eV, and without phonons nothing is absorbed between the two.", "The transition across r²SCAN's least direct gap, at Γ, is weak: its Kane energy 2|p|²/m is 0.03 eV, as a mean over polarisations (0.04 across c and 0.00 along c). That is summed over the 4 transitions within about 0.03 eV of the lowest. The first transition at that point whose mean Kane energy is 1 eV or more lies 0.35 eV higher.", "The polarisations' onsets lie close together: their spread, from where one reaches 1 per μm to where all do, is 0.04 eV.", "Up to 11 eV, the mean ε₂, smoothed by 0.1 eV, has peaks of 5.6 at 4.8 eV, 5.3 at 5.2 eV, 4.5 at 6.8 eV and 4.9 at 8.9 eV."]}, "run_times": {"this_property": ["HSE06 single point with band energies (80 atoms, 4 k-points, bands at 3 k-points): 66 s on 32 vCPUs (AMD EPYC).", "r²SCAN single point with independent-particle optics (80 atoms, 3×3×3 k-mesh, 688 bands, k·p interpolation between the k-points): 1.7 min on 16 vCPUs (AMD EPYC).", "r²SCAN single point with independent-particle optics (80 atoms, 3×3×3 k-mesh, 1 k-point for the optics, 247 empty bands): 85 s on 16 vCPUs (AMD EPYC).", "Together these used 85 vCPU-minutes."]}}